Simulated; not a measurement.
{"formula": "Ba2WO3F4", "space_group": "Cc", "property": "point defect", "of": {"defect": "La on Ba's site", "site": ["Ba", "4a", 0, 0.1181, 0]}, "method": {"name": "DD-RSH-CAM supercell at one k-point, with the atoms held where r²SCAN left them after a search in PBEsol, and corrected for its size", "program": "VASP 6.6.1, with our DFT code for the band gap and the permittivities, and pydefect 0.10.1 for the correction", "known_error": "Seventeen donors' levels were 0.19 eV from measured ones on average, but the six deeper than 0.1 eV were 0.4 off and the worst 1.7."}, "notes": ["Charges from +1 to −1 were calculated, in a supercell of 80 atoms whose images lie 11.5 Å apart. There, at one mean-value k-point, away from Γ, VASP relaxed eleven defect structures with PBEsol, and then, with r²SCAN, the best at each charge that the defect held. A relaxation stops, often at its first step in the second functional, once it is predicted to gain under 4 meV more in the first or 8 meV in the second, and that gain is counted. One that runs out of steps may have up to 50 meV left. The size correction (after Kumagai and Oba) uses a static permittivity of 10.4 to 19.5 by axis. Of two sites it is on the one that is lowest at a charge of +1, by 0.11 eV in PBEsol. Its other charges were started only there, and on another site its levels may differ.", "Only the nearest neighbours are listed, so longer bonds may be left out.", "The remaining notes are on the crystal's structure and ground state.", "In a wide-gap oxide of Ti, V, Nb, Ta, Mo or W, the gap in r²SCAN is typically 0 to 15% below the measured edge of absorption, by our tests.", "With spin–orbit coupling a gap in r²SCAN is usually too narrow, so it needn't be nearer the real one than the gap without."], "caution": "Some of these results are doubtful; see the notes after them.", "structure": {"cell": {"a": 11.481, "b": 9.438, "c": 7.186, "beta": 126.06}, "sites": [["Ba", "4a", 0, 0.1181, 0], ["Ba", "4a", 0.2076, 0.3246, 0.6716], ["W", "4a", 0.3827, 0.031, 0.5483], ["O", "4a", 0.0583, 0.4077, 0.1783], ["O", "4a", 0.2833, 0.1835, 0.3929], ["O", "4a", 0.3674, 0.0607, 0.7919], ["F", "4a", 0.0022, 0.1507, 0.3785], ["F", "4a", 0.1886, 0.0834, 0.893], ["F", "4a", 0.32, 0.4628, 0.0567], ["F", "4a", 0.4619, 0.1664, 0.1905]], "relaxed_in": "r²SCAN", "starting_structure": "a calculated one from the Materials Project"}, "values": {"host_band_gap_eV": 7.4, "stable_charges": [1, 0], "further_charges_may_be_stable": true, "transition_levels": [{"charges": "+1/0", "above_valence_band_eV": 5.88, "below_conduction_band_eV": 1.52}]}, "ground_state": {"method": "r²SCAN", "program": "our DFT code", "energy_above_hull_meV_per_atom": 0, "magnetic_order": "none"}, "notes_on_the_results": {"notes": ["VASP then ran DD-RSH-CAM on two of the defect's structures and on the perfect cell, with the atoms held. Those are the states that were stable in r²SCAN or might become so, with any other spin that lay lowest in PBEsol but that neither of the two could hold, and the hybrid hasn't tested any other charge. The valence-band top is the perfect cell's highest level, moved by r²SCAN's step from its k-point to the true top, and the gap of 7.4 eV is DD-RSH-CAM's by our DFT code. These values leave out spin–orbit coupling, which narrows the ground state's gap by 0.11 eV. DD-RSH-CAM's share of exact exchange falls from 100% at short range to 33% at long range, which is the inverse of the crystal's electronic permittivity, and is half way between at 0.3 Å. Where a band edge is made of d levels whose shell isn't full, DD-RSH-CAM's gap can be far too wide: by 1 to 3 eV in the monoxides from MnO to NiO (Liu et al., 2020, J. Phys.: Condens. Matter 32, 015502). In our tests it is 0.7 eV too wide in TiO₂, whose shell is empty, and in LiCoO₂, whose cobalt has no moment, it is 6.5 eV where HSE06 gives 4.2.", "As the Fermi level rises through the gap, the defect's charge goes from +1 to 0. (+1/0) lies 5.88 eV above the valence-band top and 1.52 eV below the conduction-band bottom. No negative state was found to be stable in the gap (but no starting structure put a second electron into the first one's distortion).", "Counting from the valence-band top, the study from r²SCAN's energies, in HSE06's gap of 5.3 eV, has (+1/0) at 4.28 eV. That puts (+1/0) 1.02 eV below HSE06's conduction-band bottom. That study's energy at a charge of 0 isn't plain r²SCAN's, whose self-interaction tends to spread a carrier. The trapped electron's energy is taken from its orbital, as calculated in the same structure without that carrier.", "At a charge of +1, it has 7 F at 2.40 to 2.91 Å and 3 O at 2.69 to 2.84 Å, where Ba had 7 F at 2.69 to 3.01 Å and 3 O at 2.83 to 2.92 Å. At a charge of 0, with one unpaired electron and 73% of the atoms' spin on one W, it has 7 F at 2.43 to 3.18 Å and 3 O at 2.49 to 2.78 Å, where Ba had 7 F at 2.69 to 3.01 Å and 3 O at 2.83 to 2.92 Å.", "At a charge of 0, DD-RSH-CAM leaves a force of 1.2 eV/Å, net of any in the perfect cell, on an atom, so that state might gain up to some tenths of an eV by relaxing. With self-interaction taken out, the study in r²SCAN traps an electron 1.02 eV from the conduction-band bottom, at a charge of 0. Methods can differ by half an eV or more on such a carrier, even on one structure.", "Where La has a partly filled d or f shell, its levels are less sure, since its structures and spins come from semilocal functionals, and a hybrid too can misplace such a shell. At a charge of −1 the extra electrons spread widely from each of the search's usual starting structures that settled in PBEsol, whose conduction band lies too low. So four distorted starting structures were relaxed again at a k-point where that band lies 0.21 eV higher. None gave a settled structure with those electrons localised in the gap. A DX centre isn't ruled out."]}, "run_times": {"this_property": ["Our DFT code, r²SCAN DFPT permittivity and Born charges with their ground state (20 atoms, 32 k-points, further k-points of its own for the field's response): 19 s on 16 vCPUs (AMD EPYC).", "Our DFT code, RPA@r²SCAN dielectric matrix at one q-point with its ground state (20 atoms, 2 k-points, 1,313 empty bands, 150 eV screening cutoff): 19 s on 16 vCPUs (AMD EPYC).", "Our DFT code, DD-RSH-CAM single point (20 atoms, 18 k-points): 35 s on 16 vCPUs (Intel Xeon 6975P-C).", "Our DFT code, DD-RSH-CAM's screened stand-in single point with band energies (20 atoms, 18 k-points, bands at 2 k-points): 3.1 min on 16 vCPUs (Intel Xeon).", "Our DFT code, r²SCAN single point (20 atoms, 32 k-points): 19 s on 4 vCPUs (Intel Xeon).", "Our DFT code, HSE06 single point with band energies (20 atoms, 18 k-points, bands at 2 k-points): 53 s on 16 vCPUs (AMD EPYC).", "Our DFT code, r²SCAN single point with band energies (20 atoms, 60 k-points, bands at 4 k-points): 28 s on 4 vCPUs (Intel Xeon).", "Our DFT code, r²SCAN DFPT Γ-point phonons, permittivity and Born charges with their ground state (20 atoms, 32 k-points, further k-points of its own for the field's response): 57 s on 16 vCPUs (AMD EPYC).", "pydefect, finite-size charge corrections, 18 runs: 1 to 3 s each on 4 vCPUs, summing to 33 s.", "Its runs, timed or not, include those on the perfect crystal, and the semilocal search for the defect's structures."]}}